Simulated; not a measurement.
{"formula": "YSc2MgPt2", "space_group": "P-3m1", "property": "orbital make-up of the electronic states", "method": {"name": "r²SCAN, with Löwdin's projections of the states", "program": "our DFT code", "known_error": "In our tests on 61 crystals, our DFT code and VASP agreed within 0.05 eV on a centre and 1 point on a share nine times in ten, but another choice of orbitals often changes a share by 10 to 60% of itself, and typically moves a centre by 0.1 eV, or by 0.3 for an early metal's d and 0.7 for a metal's p."}, "notes": ["Our DFT code projects the states on free atoms' orbitals, made orthogonal by Löwdin's method, and our own script averages over energy, so counts and shares are approximate.", "A shell's centre is the mean energy of the middle 80% of its filled states, over all its element's atoms, and its marks are the means around their 10% and 90% points. Its count includes its share of the bonds, so a formally empty shell has one too.", "Energies are from the Fermi level, and states are counted down to −12 eV, or −17 for Y 4d and Sc 3d. A shell may have gaps between its marks, so its centre is a mean and needn't be a level. Weight in a distant band can pull a mark far out, and the centre too.", "Densities of states are of both spins, and are converged to about 5%, except beside narrow peaks and in dips. Those at the Fermi level are averaged over about 0.1 eV, so beside a steep edge they take in its tail.", "The rest of the states lies in shells that aren't named, such as most elements' outer s, or in no orbital, as between the atoms. Most metals' empty p shells aren't projected on, so their neighbours' counts and shares take in part of that weight.", "The d shells of Y and Sc are wide enough to take in part of the neighbours' states, so their weight in the filled states and at the Fermi level can be too high.", "These states are calculated without spin–orbit coupling, which would split Pt 5d."], "structure": {"cell": {"a": 4.71, "c": 6.382}, "sites": [["Y", "1a", 0, 0, 0], ["Sc", "2d", "1/3", "2/3", 0.3201], ["Mg", "1b", 0, 0, 0.5], ["Pt", "2d", "1/3", "2/3", 0.7477]], "relaxed_in": "r²SCAN", "starting_structure": "a calculated one from the Alexandria database"}, "values": {"filled_shells": {"Y 4d": {"electrons_per_atom": 2.2, "centre_eV": -2.09, "lower_mark_eV": -4.5, "upper_mark_eV": -0.2}, "Sc 3d": {"electrons_per_atom": 1.9, "centre_eV": -2.16, "lower_mark_eV": -4.3, "upper_mark_eV": -0.2}, "Pt 5d": {"electrons_per_atom": 9.0, "centre_eV": -3.58, "lower_mark_eV": -4.2, "upper_mark_eV": -2.8}}, "states_at_the_fermi_level_per_eV_per_atom": 0.66, "mean_states_per_eV_per_atom_in_ranges_from_the_fermi_level": {"−1.5 to 0 eV": 0.52, "−0.3 to 0 eV": 0.69, "0 to 0.3 eV": 0.73, "0 to 1.5 eV": 0.62}, "shares_at_the_fermi_level_percent": {"Sc 3d": 37, "Y 4d": 25, "Pt 5d": 7, "the rest": 31}, "states_at_the_fermi_level_per_eV_per_atom_of_its_element": {"Y 4d": 1.0, "Sc 3d": 0.73, "Pt 5d": 0.13}}, "ground_state": {"method": "r²SCAN", "program": "our DFT code", "energy_above_hull_meV_per_atom": 60, "magnetic_order": "none"}, "notes_on_the_results": {"notes": ["Within 1.5 eV of the Fermi level the density of states, per eV and atom and averaged over about 0.1 eV, is highest (1.05) at the upper end of that range. Within 1.5 eV of the Fermi level it is lowest (0.25) at −1.30 eV."]}, "run_times": {"this_property": ["Our DFT code, r²SCAN single point with density of states (6 atoms, 486 k-points, 2,816-point k-mesh for the density of states): 15 s on 16 vCPUs (AMD EPYC)."]}}